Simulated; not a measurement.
{"formula": "Ba5Ti2N6", "space_group": "P-1", "property": "effective masses", "method": {"name": "r²SCAN without spin–orbit coupling or phonons, as the bare bands' conductivity masses, averaged over each edge's carriers at 300 K", "program": "The DFT code and BoltzTraP2 26.3.1", "known_error": "We have no test on bands as narrow as its holes', whose masses depend strongly on the functional, and whose real carriers often hop as small polarons, while in our tests the electrons' masses of 12 semiconductors were 8% off HSE06's."}, "notes": ["A carrier's mass is the harmonic mean over directions.", "The distance to the next band is the least at one k-point, among the states within 0.1 eV of the edge.", "Coordinates of k are in the reciprocal axes of the conventional cell.", "The remaining notes are on the crystal's structure and ground state.", "The gap in r²SCAN is typically 20 to 30% too narrow, by our tests."], "caution": "Some of these results are doubtful; see the notes after them.", "values": {"electron_mass_mₑ": 1.1, "electron_masses_by_direction_mₑ": {"at 19° from the normal to the bc plane": 0.81, "at 13° from b": 1.0, "at 7° from the normal to the ab plane": 1.9}, "electron_density_of_states_mass_mₑ": 1.1, "effective_density_of_conduction_states_at_300_K_per_cm3": 3e+19, "conduction_bottom_at": "zone-boundary point k = (0.5, 0, 0)", "distance_to_the_next_conduction_band_eV": 0.26, "hole_mass_mₑ": 3.9, "hole_masses_by_direction_mₑ": {"at 24° from the normal to the bc plane": 2.9, "at 33° from b": 3.9, "at 30° from the normal to the ab plane": 6.1}, "hole_density_of_states_mass_mₑ": 8.1, "effective_density_of_valence_states_at_300_K_per_cm3": 5.8e+20, "valence_top_at": "near k = (−0.04, 0.2, 0.34)", "distance_to_the_next_valence_band_eV": 0.0}, "structure": {"cell": {"a": 6.546, "b": 9.455, "c": 9.835, "alpha": 106.36, "beta": 101.71, "gamma": 108.93}, "sites": [["Ba", "2i", 0.0369, 0.224, 0.047], ["Ba", "2i", 0.1588, 0.3626, 0.446], ["Ba", "2i", 0.1934, 0.4834, 0.8593], ["Ba", "2i", 0.2071, 0.9464, 0.3973], ["Ba", "2i", 0.4248, 0.0906, 0.8753], ["Ti", "2i", 0.4452, 0.6529, 0.3081], ["Ti", "2i", 0.469, 0.7426, 0.7081], ["N", "2i", 0.2331, 0.7453, 0.795], ["N", "2i", 0.2432, 0.6623, 0.1491], ["N", "2i", 0.2548, 0.1986, 0.6659], ["N", "2i", 0.2632, 0.0665, 0.1767], ["N", "2i", 0.3746, 0.7175, 0.4964], ["N", "2i", 0.4557, 0.4369, 0.2734]], "relaxed_in": "r²SCAN", "starting_structure": "a calculated one from the Materials Project"}, "ground_state": {"method": "r²SCAN", "program": "dft", "energy_above_hull_meV_per_atom": 0, "magnetic_order": "none"}, "notes_on_the_results": {"notes": ["The valence band comes within 0.02 eV of its top at a point near k = (0.21, 0.03, −0.11) too.", "HSE06 puts the valence top at zone-boundary point k = (0, 0, 0.5), so the holes' masses may differ from these."]}, "run_times": {"this_property": ["r²SCAN single point with band energies, 6 runs (26 atoms, 24 k-points): from 7 s (bands at 1 k-point) to 64 s (bands at 320 k-points) on 16 vCPUs, summing to 3.6 min.", "BoltzTraP2, band interpolation and Boltzmann transport (26 atoms, 9 bands, 573 irreducible k-points): 6 s on 4 vCPUs (AMD EPYC).", "Together these used 58 vCPU-minutes."]}}